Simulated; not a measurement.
{"formula": "C11H16Cl3N5Pd", "space_group": "P-1", "property": "point defect", "of": {"defect": "S on Cl's site", "site": ["Cl", "2i", 0.0538, 0.889, 0.7851]}, "method": {"name": "r²SCAN+rVV10 supercell at one k-point, searched from several starting structures in PBEsol, corrected for its size, and set against HSE06's band edges", "program": "VASP 6.6.1, with our DFT code for the band edges and the permittivity, and pydefect 0.10.1 for the correction", "known_error": "Twenty-four acceptors' levels were 0.26 eV from measured ones on average, and mostly too deep; formation energies were 0.5 eV off for Schottky and Frenkel pairs, nearly all in halides, and a like calculation of neutral oxygen vacancies was 0.8 eV off."}, "notes": ["Only the nearest neighbours are listed, so longer bonds may be left out. In such a compound of Pd, HSE06's gap may be too wide as well as too narrow, and the levels' depths err with it. The edges' error also passes into the formation energies of charged states, and of those with a shallow or localised carrier.", "The remaining notes are on the crystal's structure and ground state.", "In a crystal of molecules, the gap in r²SCAN+rVV10 was typically 35 to 45% narrower than by G₀W₀ in our tests."], "caution": "Some of these results are doubtful; see the notes after them.", "values": {"host_band_gap_eV": 3.86, "stable_charges": [0, -1], "transition_levels": [{"charges": "0/-1", "above_valence_band_eV": 2.22, "below_conduction_band_eV": 1.64}], "formation_energy_with_fermi_level_at_valence_band_top_eV": {"0": 0.59, "-1": 2.81}, "formation_energy_with_fermi_level_in_mid_gap_eV": 0.59, "growth_for_these_energies": {"chemical_potentials_from_elements_at_0_K_eV": {"S": -1.14, "Cl": -2.33}, "in_equilibrium_with": ["the phases into which the crystal would decompose, in its place", "elemental C", "elemental Pd", "solid C₃H₆N₆", "solid NH₄Cl from the Materials Project", "solid Pd(NH₃)₄Cl₂·4NH₃", "solid Pd₄S from the Materials Project"]}, "unpaired_electrons": {"0": 1, "-1": 0}, "capture_of_a_carrier": {"charge_before": -1, "captures": "hole", "zero_phonon_line_eV": 2.22, "relaxation_energy_eV": 0.3, "mean_phonon_energy_meV": 92, "huang_rhys_factor": null, "classical_barrier_to_nonradiative_capture_eV": 3.05, "emission_peak_if_radiative_eV": 1.92, "emission_width_at_300_K_eV": 0.4}}, "structure": {"cell": {"a": 8.2, "b": 8.446, "c": 11.504, "alpha": 79.25, "beta": 67.91, "gamma": 82.27}, "sites": [["Pd", "2i", 0.1022, 0.3167, 0.4334], ["C", "2i", 0.0083, 0.2031, 0.9653], ["C", "2i", 0.0507, 0.2225, 0.0675], ["C", "2i", 0.0933, 0.2885, 0.8464], ["C", "2i", 0.1764, 0.3273, 0.0528], ["C", "2i", 0.2137, 0.5765, 0.6358], ["C", "2i", 0.2132, 0.4005, 0.8312], ["C", "2i", 0.2547, 0.4183, 0.9352], ["C", "2i", 0.2668, 0.7812, 0.444], ["C", "2i", 0.3538, 0.8976, 0.1489], ["C", "2i", 0.378, 0.9776, 0.2492], ["C", "2i", 0.461, 0.9243, 0.8058], ["N", "2i", 0.0506, 0.5617, 0.6541], ["N", "2i", 0.1038, 0.803, 0.4496], ["N", "2i", 0.2973, 0.4944, 0.7135], ["N", "2i", 0.3174, 0.6767, 0.5346], ["N", "2i", 0.4004, 0.8562, 0.3515], ["H", "2i", -0.0138, 0.4863, 0.733], ["H", "2i", 0.088, 0.8803, 0.0228], ["H", "2i", 0.0835, 0.8863, 0.3799], ["H", "2i", 0.0711, 0.2626, 0.765], ["H", "2i", 0.2119, 0.3395, 0.1323], ["H", "2i", 0.2454, 0.8181, 0.1894], ["H", "2i", 0.2618, 0.0589, 0.2904], ["H", "2i", 0.3496, 0.5035, 0.9235], ["H", "2i", 0.3284, 0.9898, 0.0765], ["H", "2i", 0.3421, 1.0026, 0.8446], ["H", "2i", 0.4186, 0.5292, 0.7009], ["H", "2i", 0.4427, 0.6861, 0.5293], ["H", "2i", 0.4471, 0.8668, 0.733], ["H", "2i", 0.4737, 0.8241, 0.1039], ["H", "2i", 0.4732, 0.8301, 0.8817], ["H", "2i", 0.4835, 0.151, 0.6345], ["Cl", "2i", 0.0538, 0.889, 0.7851], ["Cl", "2i", 0.2847, 0.1676, 0.5342], ["Cl", "2i", 0.3294, 0.4635, 0.284]], "relaxed_in": "r²SCAN+rVV10", "starting_structure": "a measured one from the Crystallography Open Database"}, "ground_state": {"method": "r²SCAN+rVV10", "program": "our DFT code", "energy_above_hull_meV_per_atom": 199, "magnetic_order": "none"}, "notes_on_the_results": {"notes": ["Charges from +1 to −1 were calculated, in a supercell of 144 atoms whose images lie 11.0 Å apart. There, at one mean-value k-point, away from Γ, VASP relaxed eleven defect structures with PBEsol, and then, with r²SCAN+rVV10, the best at each charge that the defect held. A relaxation stops, often at its first step in the second functional, once it is predicted to gain under 4 meV more in the first or 8 meV in the second, and that gain is counted. One that runs out of steps may have up to 50 meV left. The size correction (after Kumagai and Oba) uses a static permittivity of 3.1 to 4.5 by axis. Of three sites it is on the one that is lowest at a charge of −1, by 0.76 and 0.80 eV in PBEsol. Its other charges were started only there, and on another site its levels may differ.", "Aligned by the mean electrostatic potential, HSE06's valence-band top lies 0.69 eV below r²SCAN+rVV10's, and its conduction-band bottom 0.66 eV above r²SCAN+rVV10's, whose gap is 2.51 eV with the supercell's settings. Unless it is said below, a deep level stays put while those edges move, so its depth changes by that edge's shift.", "At a charge of −1, it has 1 C at 1.73 Å, where Cl had 1 C at 1.74 Å. At a charge of 0, with one unpaired electron and 44% of the atoms' spin on one S, it has 1 C at 1.70 Å, where Cl had 1 C at 1.74 Å.", "By these energies the crystal can't form from Cl₂, H₂ and N₂ at 1000 K and 1 bar (−1.20 eV for Cl, −0.71 eV for H and −1.03 eV for N), so, of the growths that its competing phases allow, the one that needs the least of those gases is taken, whether or not it is the best. These energies put the crystal 199 meV per atom above its competing phases of other formulas, so it is taken as level with them, which narrows the chemical potentials' range or fixes them.", "At a charge of −1 the defect can capture a hole from the valence-band top, which frees 2.22 eV. The atoms then move, by 2.0 amu^½ Å in mass-weighted distance, and give 0.30 eV to phonons, so the emission peaks at 1.92 eV. Of that relaxation, 0.10 eV is the correction for the cell's size, mostly for the ions' polarisation beyond it. The motion and its forces are only those within the cell. By the forces that set off that motion, the phonons' mean energy is 92 meV, and so the Huang–Rhys factor is 3.3. That makes the band 0.39 eV wide at half its height in the cold, and 0.40 eV at 300 K. The two states' parabolas cross 3.0 eV up, which is the classical barrier to capture without light. Any error in HSE06's gap passes into these energies. Stiff modes rule the phonons' mean energy, and far softer ones the atoms' motion, so that Huang–Rhys factor can't be trusted. The hole is taken from its band's edge, though by this method it first traps itself in this crystal, by 0.18 eV, which would lower the zero-phonon line by as much. In our tests in GaN, this method's emission peaks were 0.15 to 0.9 eV too low.", "With the Fermi level at the valence-band top, the formation energy is 1.75 eV at a charge of +1. By these runs that charge is never stable, and in a larger cell the defect may not keep it.", "With the Fermi level less than 1.06 eV below the conduction-band bottom its energy is below zero, so it would form until it had pushed the Fermi level back. No growth is in equilibrium with so unstable a crystal. Its own atoms' chemical potentials are on average 0.20 eV higher than those that are used, and one element's may be many times that, which would shift the formation energies, but not the levels.", "The remaining notes are on the crystal's structure and ground state.", "Its volume ends 7% smaller than in the measured structure from which it began. The calculation leaves out thermal and zero-point expansion."]}, "run_times": {"this_property": ["Our DFT code, r²SCAN single point, 2 runs (72 atoms): 17 s (18 k-points) and 48 s (72 k-points) on 16 vCPUs (Intel Xeon).", "Our DFT code, r²SCAN single point with band energies, 4 runs (72 atoms): from 16 s (36 k-points, bands at 4 k-points) to 73 s (18 k-points, bands at 60 k-points) on 16 vCPUs, summing to 3.2 min.", "Our DFT code, HSE06 single point with band energies (72 atoms, 12 k-points, bands at 3 k-points): 5.2 min on 32 vCPUs (Intel Xeon).", "Our DFT code, r²SCAN DFPT Γ-point phonons, permittivity and Born charges with their ground state (72 atoms, 24 k-points, further k-points of its own for the field's response): 7.3 min on 16 vCPUs (Intel Xeon).", "pydefect, finite-size charge corrections, 12 runs: 2 to 3 s each on 4 vCPUs, summing to 26 s.", "Its runs, timed or not, include those on the perfect crystal, and any on an element, but not those behind its hull of competing phases."]}}